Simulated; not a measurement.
{"formula": "Bi2MnTe4", "space_group": "R-3m", "property": "the optical frequencies, with the atoms that move in each", "method": {"name": "lattice dynamics at Γ, starting from the crystal as relaxed in r²SCAN+rVV10", "program": "our DFT code", "run_in": "r²SCAN+rVV10", "as_run": ["Our DFT code calculated the vibrations at Γ from displacements in r²SCAN+rVV10, for the relaxed crystal, in its magnetic order."], "in_general": "The harmonic frequencies at the zone centre of the primitive cell are calculated in the ground state's own method and magnetic order, for a metal or an insulator. They leave out the longitudinal shift, anharmonicity and the rest of the zone, so they can't show that a crystal is stable. Against 15 or more crystals' measurements, r²SCAN's and HSE06's highest frequency was typically 2 or 3% off, more if soft. Our DFT code gives the force constants, or VASP the forces on displaced atoms, from which our own scripts take them. The scripts impose the crystal's symmetry and the acoustic sum rule, and find the modes."}, "notes": ["Our DFT code calculated the vibrations at Γ from displacements in r²SCAN+rVV10, for the relaxed crystal, in its magnetic order."], "structure": {"cell": {"a": 4.311, "c": 41.716}, "sites": [["Bi", "6c", 0, 0, 0.4217], ["Mn", "3a", 0, 0, 0], ["Te", "6c", 0, 0, 0.1299], ["Te", "6c", 0, 0, 0.2963]], "relaxed_in": "r²SCAN+rVV10", "starting_structure": "a measured one from the Crystallography Open Database"}, "values": {"lowest_optical_vibration_at_Γ_in_cm⁻¹": 29, "highest_vibration_at_Γ_without_the_longitudinal_shift_in_cm⁻¹": 157}, "notes_on_the_results": {"notes": ["Optical vibrations at Γ in cm⁻¹, each with the element that has the largest share of its kinetic energy: 29 (×2, 66% Bi), 47 (54% Bi), 55 (×2, 55% Te), 71 (×2, 83% Te), 86 (80% Te), 95 (×2, 60% Te), 110 (×2, 83% Te), 120 (100% Te), 129 (×2, 62% Mn), 137 (41% Te), 152 (54% Te), 157 (50% Mn). In a polar crystal these are the transverse frequencies.", "Each element's frequency in cm⁻¹, if one of its atoms moved in every primitive cell, all in step, with the other atoms held, as a root mean square over sites and directions: Bi 78, Mn 123 and Te 92. The root mean square of all the frequencies at Γ, with the three acoustic ones as zero, is 94 cm⁻¹."]}, "run_times": {"this_calculation": ["Our DFT code, r²SCAN+rVV10 finite-difference Γ-point phonons with their ground state, 2 runs (14 atoms, spin-polarised): 12 min (49 k-points) and 22 min (256 k-points) on 16 vCPUs."]}}